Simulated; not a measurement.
{"formula": "Sc2NiPd", "space_group": "P4/mmm", "property": "plasma frequency and Fermi velocity", "method": {"name": "r²SCAN", "program": "The DFT code and BoltzTraP2 26.3.1", "known_error": "In our tests on 28 metals, its plasma frequencies missed the measured ones by 13% in the median and were mostly too high, most of all in the magnets Fe and FeSn, at 1.7 and 2.6 times the measured."}, "notes": ["BoltzTraP2 interpolated the bands from 264 irreducible k-points. The sums over the Fermi surface are at 300 K, without spin–orbit coupling. The plasma frequency is Drude's, unscreened. All electrons are taken to have one mean free path λ, which isn't calculated. Correlations that make electrons heavier are left out."], "caution": "The crystal's structure or ground state is in some doubt; see the notes after the results.", "values": {"plasma_frequency_eV": 6.21, "rms_fermi_velocity_1e5_m_per_s": 6.36, "resistivity_times_mean_free_path_1e-16_ohm_m2": 8.37, "lowest_plasma_frequency_eV": 6.19, "highest_plasma_frequency_eV": 6.26, "resistivity_times_mean_free_path_along_best_axis_1e-16_ohm_m2": 8.27, "resistivity_times_mean_free_path_along_worst_axis_1e-16_ohm_m2": 8.42}, "structure": {"cell": {"a": 3.208, "c": 6.499}, "sites": [["Sc", "2g", 0, 0, 0.2374], ["Ni", "1c", 0.5, 0.5, 0], ["Pd", "1d", 0.5, 0.5, 0.5]], "relaxed_in": "r²SCAN", "starting_structure": "a calculated one from the Alexandria database"}, "ground_state": {"method": "r²SCAN", "program": "dft", "energy_above_hull_meV_per_atom": 1, "magnetic_order": "none"}, "notes_on_the_results": {"notes": ["The plasma frequency is 6.19 eV in the ab plane and 6.26 along c, with a root mean square of 6.21. On their own k-mesh, these sums have 0.61 states per eV and atom at the Fermi level.", "The resistivity times λ is 8.42 × 10⁻¹⁶ Ω m² in the ab plane and 8.27 along c, with a harmonic mean of 8.37.", "The remaining notes are on the crystal's structure and ground state.", "Learned potentials relaxed some other structures of this formula and put them higher, and DFT didn't calculate them, so one may still be lower."]}, "run_times": {"this_property": ["r²SCAN single point with band energies, 3 runs (4 atoms, 648 k-points): from 9 s (bands at 108 k-points) to 13 s (bands at 264 k-points) on 4 vCPUs (AMD EPYC), summing to 34 s.", "BoltzTraP2, band interpolation and Boltzmann transport, 2 runs (4 atoms, 4 bands): 17 s (108 irreducible k-points) and 18 s (264 irreducible k-points) on 4 vCPUs (AMD EPYC).", "Together these used 4.6 vCPU-minutes."]}}